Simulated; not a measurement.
{"material": "amorphous P₂Zr₂O₉ on GaN", "family": "amorphous insulators on GaN and silicon carbide", "design": {"channel": "GaN", "host": "Zr", "guest": "P", "share": 0.5, "nitrogen": 0}, "what": "one cell of amorphous P₂Zr₂O₉", "formula": "Zr16O72P16", "method": "Quenched from the melt with the learned potential PET-MAD, which also gave the vibrations, and relaxed with its cell in r²SCAN (our DFT code). The gap with vibrations is from one snapshot, so its difference from the gap at rest is noisy. A gap is at Γ. It passes over one filled level for every 20 anions, and up to as many empty ones that are spread over fewer than ten atoms. The optical permittivity is from r²SCAN in VASP.", "check_against_measurements": {"summary": "Barriers for holes were compared with 18 photoemission values from three groups, mostly of simple oxides on GaN. A change of insulator within one group's values was 0.63 eV off, against 1.03 eV for predicting no change, but among the metal oxides alone it was hardly better than predicting no change. Barriers for electrons failed the same check (1.6 eV off, no better than no change), and oxynitrides, the interface's own dipole and the other properties are unchecked.", "properties": {"barrier for holes": {"bar": "missed, with an error in a change of 0.63 eV, where 0.5 was allowed and predicting no change gives 1.03", "least_change_taken_as_resolved": "0.65 eV"}}, "failed": {"barrier for electrons": "an error in a change of 1.63 eV, against a bar of 0.50 and 1.60 for predicting no change"}}, "known_limit": "Against 12 measured cases on GaN and SiC, ten of this method's conduction edges were within about 0.8 eV, as often high as low. MgO's was about 3 eV too low, and that of an oxide of Al and Ti 1.5 eV too high. So a change in the barrier for electrons between insulators was no better than predicting none.", "caveats": ["By our own rule, a cell is partly crystallised if its cations' strongest Bragg peak is over half a perfect crystal's. Glassy ones have 0.15 to 0.4 of it, and some lie between.", "The hybrid's gaps of these glasses can miss those of real films by about 2 eV either way. Silica's is 9.9 eV against a measured 8.9 (Afanas'ev and Stesmans, 2000), and MgO's barriers on GaN are 2.3 eV for holes and 0.1 for electrons, against a measured 1.2 and 2.8 (Supardan and colleagues, 2019)."], "quench_ps": 13.8, "partly_crystallised": false, "density_g_cm3": 3.052, "optical_permittivity_zz": 2.623, "gap_ev": {"r2scan": 4.511, "hse06": 5.909, "dielectric_dependent_pbe0": 7.624, "dielectric_dependent_pbe0_with_vibrations": 7.793}, "cations": {"P": {"anions_around": 4.0, "median_bond_angstrom": 1.533}, "Zr": {"anions_around": 5.812, "median_bond_angstrom": 2.085}}, "largest_force_left_ev_angstrom": 0.053, "structure_from_learned_potential": {"lattice_angstrom": [[11.967, 0.0, 0.0], [0.0, 11.967, 0.0], [0.0, 0.0, 11.967]], "sites_fractional": [["O", 0.9125, 0.9018, 0.5828], ["O", 0.2216, 0.5303, 0.0036], ["Zr", 0.7142, 0.0694, 0.3648], ["O", 0.711, 0.1661, 0.0556], ["P", 0.2586, 0.6199, 0.0845], ["O", 0.1654, 0.7019, 0.1177], ["O", 0.875, 0.0239, 0.4216], ["O", 0.0504, 0.6682, 0.3447], ["O", 0.4524, 0.934, 0.6154], ["O", 0.644, 0.8919, 0.7416], ["O", 0.2309, 0.5694, 0.7932], ["O", 0.0197, 0.2538, 0.1807], ["Zr", 0.5257, 0.9895, 0.7606], ["O", 0.7011, 0.582, 0.1651], ["O", 0.5543, 0.1426, 0.6922], ["Zr", 0.218, 0.0134, 0.3888], ["P", 0.4524, 0.1917, 0.3823], ["O", 0.8696, 0.6897, 0.2309], ["Zr", 0.3677, 0.4013, 0.2121], ["O", 0.6472, 0.9325, 0.4671], ["Zr", 0.5454, 0.4382, 0.7431], ["O", 0.2235, 0.9355, 0.2444], ["P", 0.1999, 0.0442, 0.7024], ["P", 0.9639, 0.0226, 0.9694], ["O", 0.5413, 0.7034, 0.1746], ["Zr", 0.5081, 0.7412, 0.9998], ["O", 0.3466, 0.6979, 0.0317], ["O", 0.9037, 0.8169, 0.3937], ["O", 0.9267, 0.4451, 0.8252], ["O", 0.1145, 0.333, 0.9614], ["O", 0.4329, 0.8718, 0.8783], ["O", 0.8261, 0.7911, 0.7994], ["O", 0.3255, 0.7712, 0.5919], ["P", 0.6011, 0.1212, 0.0113], ["O", 0.3461, 0.9024, 0.4336], ["O", 0.2202, 0.3138, 0.2164], ["Zr", 0.9579, 0.8673, 0.7372], ["P", 0.2496, 0.472, 0.6999], ["O", 0.1914, 0.1559, 0.759], ["O", 0.5577, 0.23, 0.9392], ["O", 0.7906, 0.1933, 0.284], ["P", 0.5823, 0.2097, 0.586], ["P", 0.6347, 0.8073, 0.4636], ["O", 0.8457, 0.392, 0.117], ["P", 0.1382, 0.2137, 0.202], ["O", 0.8812, 0.9783, 0.878], ["O", 0.504, 0.7773, 0.4863], ["P", 0.3043, 0.8909, 0.8705], ["O", 0.2308, 0.0452, 0.5816], ["O", 0.4703, 0.2015, 0.5141], ["O", 0.002, 0.561, 0.0097], ["O", 0.6288, 0.7374, 0.884], ["Zr", 0.6879, 0.7082, 0.7235], ["Zr", 0.2029, 0.6958, 0.6795], ["O", 0.0676, 0.9407, 0.4458], ["O", 0.6794, 0.1643, 0.5219], ["O", 0.7201, 0.9523, 0.2471], ["O", 0.5185, 0.4914, 0.2227], ["O", 0.6944, 0.7482, 0.5598], ["Zr", 0.8604, 0.5504, 0.0911], ["O", 0.2563, 0.9305, 0.9794], ["O", 0.6644, 0.7528, 0.355], ["O", 0.5906, 0.3332, 0.6166], ["Zr", 0.8516, 0.2271, 0.1425], ["P", 0.4049, 0.8513, 0.5315], ["O", 0.3512, 0.2171, 0.9163], ["O", 0.5549, 0.1392, 0.3324], ["O", 0.7865, 0.5536, 0.9388], ["O", 0.4596, 0.3969, 0.8854], ["O", 0.4303, 0.3113, 0.3412], ["Zr", 0.7322, 0.8745, 0.9281], ["O", 0.0482, 0.7359, 0.7012], ["P", 0.9423, 0.9249, 0.4588], ["P", 0.8084, 0.4948, 0.8255], ["O", 0.0124, 0.8402, 0.2195], ["P", 0.5747, 0.5783, 0.1501], ["O", 0.8007, 0.5816, 0.7301], ["P", 0.4447, 0.2931, 0.9553], ["O", 0.2148, 0.544, 0.5973], ["O", 0.6259, 0.0363, 0.9114], ["O", 0.3066, 0.9889, 0.7775], ["Zr", 0.1797, 0.1933, 0.9317], ["O", 0.1023, 0.967, 0.7302], ["O", 0.3037, 0.5581, 0.1887], ["Zr", 0.1457, 0.8683, 0.1214], ["O", 0.3483, 0.1231, 0.3703], ["O", 0.8098, 0.805, 0.0507], ["O", 0.709, 0.4142, 0.8066], ["O", 0.5631, 0.5932, 0.7161], ["O", 0.5414, 0.5696, 0.0261], ["O", 0.6072, 0.8619, 0.0569], ["O", 0.1662, 0.3874, 0.7419], ["P", 0.9686, 0.7443, 0.2953], ["O", 0.4244, 0.3265, 0.077], ["O", 0.2462, 0.7912, 0.8205], ["Zr", 0.0887, 0.4791, 0.8976], ["O", 0.371, 0.4372, 0.6882], ["O", 0.0361, 0.9211, 0.9994], ["O", 0.1374, 0.1419, 0.3079], ["O", 0.5117, 0.085, 0.0865], ["O", 0.9072, 0.0715, 0.0706], ["O", 0.1797, 0.1452, 0.0993], ["Zr", 0.7088, 0.802, 0.1899], ["O", 0.0345, 0.1109, 0.9109]]}, "structure_after_r2scan": {"lattice_angstrom": [[12.075, -0.158, -0.0], [-0.158, 12.026, 0.06], [-0.0, 0.06, 11.646]], "sites_fractional": [["O", 0.9062, 0.924, 0.5849], ["O", 0.2117, 0.5139, 0.0307], ["Zr", 0.6974, 0.0716, 0.3208], ["O", 0.7079, 0.2215, 0.0122], ["P", 0.2636, 0.6114, 0.0961], ["O", 0.1813, 0.6975, 0.135], ["O", 0.8529, 0.0335, 0.4107], ["O", 0.0307, 0.6726, 0.3881], ["O", 0.4472, 0.9185, 0.6361], ["O", 0.6581, 0.8995, 0.7502], ["O", 0.223, 0.5729, 0.8081], ["O", 0.0165, 0.2632, 0.1827], ["Zr", 0.5395, 0.9891, 0.7693], ["O", 0.6998, 0.5825, 0.1594], ["O", 0.578, 0.1341, 0.6894], ["Zr", 0.2111, 0.0182, 0.39], ["P", 0.4421, 0.1941, 0.3889], ["O", 0.8646, 0.6862, 0.2479], ["Zr", 0.3676, 0.3967, 0.2206], ["O", 0.6243, 0.9397, 0.4412], ["Zr", 0.5631, 0.4248, 0.7503], ["O", 0.2289, 0.9311, 0.2492], ["P", 0.1957, 0.0384, 0.7066], ["P", 0.9647, 0.0358, 0.971], ["O", 0.5338, 0.6866, 0.1699], ["Zr", 0.5067, 0.7337, 0.9945], ["O", 0.3472, 0.676, 0.019], ["O", 0.8912, 0.8276, 0.4], ["O", 0.9385, 0.4673, 0.8074], ["O", 0.0628, 0.3405, 0.9639], ["O", 0.433, 0.8774, 0.8838], ["O", 0.8282, 0.782, 0.7963], ["O", 0.3056, 0.7734, 0.5684], ["P", 0.6319, 0.1199, 0.0219], ["O", 0.3583, 0.9292, 0.4362], ["O", 0.2168, 0.3189, 0.2259], ["Zr", 0.9583, 0.8633, 0.7317], ["P", 0.2605, 0.4696, 0.7311], ["O", 0.185, 0.1575, 0.7405], ["O", 0.5067, 0.1517, 0.9785], ["O", 0.7794, 0.2031, 0.2551], ["P", 0.5894, 0.2043, 0.5778], ["P", 0.6181, 0.8158, 0.4573], ["O", 0.8571, 0.4226, 0.102], ["P", 0.1343, 0.2223, 0.193], ["O", 0.8951, 0.961, 0.8853], ["O", 0.4914, 0.7797, 0.4866], ["P", 0.3048, 0.8849, 0.8673], ["O", 0.2251, 0.0243, 0.583], ["O", 0.4685, 0.1879, 0.5226], ["O", 0.0043, 0.602, 0.0008], ["O", 0.6239, 0.7363, 0.8746], ["Zr", 0.6902, 0.7041, 0.7163], ["Zr", 0.199, 0.6867, 0.6688], ["O", 0.05, 0.9634, 0.4352], ["O", 0.6766, 0.1702, 0.4967], ["O", 0.7429, 0.9304, 0.2413], ["O", 0.5259, 0.4734, 0.2101], ["O", 0.6833, 0.7725, 0.56], ["Zr", 0.8586, 0.5843, 0.0754], ["O", 0.2488, 0.8976, 0.9809], ["O", 0.646, 0.7455, 0.356], ["O", 0.5911, 0.327, 0.6133], ["Zr", 0.8552, 0.2584, 0.1216], ["P", 0.3979, 0.8574, 0.5323], ["O", 0.3361, 0.2341, 0.9064], ["O", 0.5312, 0.1376, 0.3244], ["O", 0.79, 0.5672, 0.914], ["O", 0.5165, 0.3446, 0.9006], ["O", 0.4334, 0.3188, 0.3578], ["Zr", 0.7393, 0.8639, 0.9288], ["O", 0.0502, 0.7354, 0.6892], ["P", 0.9261, 0.9441, 0.4537], ["P", 0.8186, 0.5047, 0.8031], ["O", 0.0172, 0.824, 0.2326], ["P", 0.5754, 0.5675, 0.1396], ["O", 0.805, 0.5841, 0.6994], ["P", 0.4424, 0.2646, 0.9676], ["O", 0.2266, 0.5212, 0.6144], ["O", 0.6516, 0.0317, 0.9252], ["O", 0.2985, 0.9963, 0.7911], ["Zr", 0.1614, 0.229, 0.9058], ["O", 0.1004, 0.9611, 0.7452], ["O", 0.3195, 0.5576, 0.2018], ["Zr", 0.1448, 0.8624, 0.1304], ["O", 0.3277, 0.1432, 0.378], ["O", 0.8089, 0.7664, 0.0447], ["O", 0.7298, 0.411, 0.7906], ["O", 0.5759, 0.5797, 0.7143], ["O", 0.5464, 0.5629, 0.0108], ["O", 0.6144, 0.8483, 0.0563], ["O", 0.184, 0.3782, 0.7825], ["P", 0.9595, 0.7433, 0.3186], ["O", 0.4184, 0.3066, 0.088], ["O", 0.2606, 0.7886, 0.7977], ["Zr", 0.0809, 0.4925, 0.9105], ["O", 0.3815, 0.4434, 0.7366], ["O", 0.0374, 0.9563, 0.0374], ["O", 0.1337, 0.1325, 0.2867], ["O", 0.6221, 0.0715, 0.1392], ["O", 0.8878, 0.0979, 0.0482], ["O", 0.1763, 0.1769, 0.0774], ["Zr", 0.7093, 0.7832, 0.1953], ["O", 0.034, 0.1159, 0.8972]]}, "run_times": ["r²SCAN and HSE06 on the channel's crystal in our DFT code (4 atoms): 11 s on 16 vCPUs (Intel Xeon).", "melt, quench and vibrations of the glass with PET-MAD, 6 runs (104 atoms): 822 to 900 s each on 4 vCPUs (Intel Xeon).", "r²SCAN relaxation of the glass in our DFT code, 6 runs (104 atoms): 122 to 902 s each on 16 vCPUs (AMD EPYC, Intel Xeon).", "levels of the glass in our DFT code, once with HSE06 and twice with dielectric-dependent PBE0, 6 runs (104 atoms): 188 to 591 s each on 16 vCPUs (AMD EPYC, Intel Xeon).", "melt and quench of the insulator on the channel with PET-MAD, 10 runs (281 atoms): 663 to 1,721 s each on 16 vCPUs (AMD EPYC, Intel Xeon).", "r²SCAN relaxation of the stack in our DFT code, 10 runs (371 atoms): 342 to 824 s each on 16 vCPUs (AMD EPYC, Intel Xeon)."]}